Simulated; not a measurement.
{"formula": "(HBr)2(Se2Br2)", "space_group": "P1", "property": "Bader charges", "method": {"name": "r²SCAN+rVV10, with Bader's analysis of the density", "program": "our DFT code", "known_error": "In our tests on over 100 crystals, our DFT code's and VASP's mean charges of an element differed by 0.01 e in the median, and by about 0.3 e at most, in perchlorates, where our DFT code's match a calculation with all the electrons."}, "notes": ["Sites are numbered by element in the order of the structure's list, and are given only where an element's atoms differ by 0.05 e or more.", "A Bader charge is not an oxidation state: in a salt it's usually smaller, and in an alloy it also counts how the atoms share the space.", "Our own script averages the atoms' charges, and gives any maximum of the density on a bond between two like atoms of a non-metal or metalloid to those atoms."], "caution": "The crystal's structure or ground state is in some doubt; see the notes after the results.", "values": {"mean_charges_e": {"H": 0.2, "Se": 0.23, "Br": -0.21}, "charges_of_unlike_sites_e": {"Br1": -0.17, "Br2": -0.21, "Br3": -0.19, "Br4": -0.29}, "mean_basin_volumes_Å3": {"H": 5.2, "Se": 27.0, "Br": 37.6}}, "structure": {"cell": {"a": 3.943, "b": 6.884, "c": 8.857, "alpha": 89.83, "beta": 104.92, "gamma": 103.53}, "sites": [["H", "1a", 0, 0, 0], ["H", "1a", 0.45, 0.2505, 0.9012], ["Se", "1a", 0.3667, 0.7579, 0.3001], ["Se", "1a", 0.8952, 0.5024, 0.3245], ["Br", "1a", 0.0318, 0.9544, 0.8457], ["Br", "1a", 0.7261, 0.4372, 0.9473], ["Br", "1a", 0.9487, 0.4793, 0.5946], ["Br", "1a", 1.1277, 0.0635, 0.2797]], "relaxed_in": "r²SCAN+rVV10", "starting_structure": "a calculated one from the Alexandria database"}, "ground_state": {"method": "r²SCAN+rVV10", "program": "our DFT code", "energy_above_hull_meV_per_atom": 28, "magnetic_order": "none"}, "notes_on_the_results": {"notes": ["The basins leave out 5% of the cell, where the density is under 0.001 electrons per bohr³.", "The remaining notes are on the crystal's structure and ground state.", "The crystal's relaxation moved far from the starting structure.", "In our tests on crystals of molecules, so narrow a gap in r²SCAN+rVV10 was typically 25 to 40% narrower than HSE06's, which may itself be too narrow."]}, "run_times": {"this_property": ["Our DFT code, r²SCAN+rVV10 single point with Bader charges (8 atoms, 192 k-points): 19 s on 16 vCPUs (Intel Xeon)."]}}